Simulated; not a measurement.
{"material": "ZrO2 with Sr on 3.12% of the cation sites and compensating vacancies on 1.56% of the O sites, as a (111) film at +3% biaxial strain", "series": ["Fluorite oxides with 1 Sr on cation sites and 1 anion vacancy, in a cell of 32 formula units, as a (111) film at +3% strain: the host changes", "ZrO2 with 1 Sr on cation sites and 1 anion vacancy, in a cell of 32 formula units, as a (111) film: the strain changes", "ZrO2 with 1 X on cation sites and 1 anion vacancy, in a cell of 32 formula units, as a (111) film at +3% strain: the element X changes"], "method": "Plane-wave PAW DFT in our DFT code, with static nuclei, in a neutral periodic cell of 32 formula units, Zr31SrO63. Structures were searched with the learned potential PET-MAD, which also proposed the steps, and relaxed on r²SCAN+rVV10's forces at the k-point (¼, ¼, ¼). Values in r²SCAN, PBEsol and LDA are each relaxed again in that functional, on its own lattice, and HSE06's are single points on the r²SCAN+rVV10 structures. Energies, gaps and charges are taken on four k-points that include Γ, after a search for lower electronic states, which also tries spin in the main method, and in the others if the gap is narrow. A gap is between the last filled and the first empty level there, a defect's included. The smooth cutoff is centred at 570 eV, or 510 eV in HSE06. The film is a bulk cell with no surfaces, whose plane is held at this strain from the same composition's stress-free polar phase (positive is tensile). It can stretch and shear out of that plane. The polar phase's long axis is a, its polar and spacer layers alternate along b, and its polar axis is c. Space groups are those of the pure oxides. The starting state was tested for a plateau by relaxing its atoms further, towards 0.001 eV/Å, and then its cell if they moved, and any fall of over 0.5 meV per formula unit was kept. The reversed states and any minimum on a route weren't tested so. The cations are in one fixed quasi-random arrangement. Coordinations are Hoppe's effective ones, with their weighted bond lengths. The dopants' and vacancies' sites aren't searched again in the reversed state, so it can differ in energy. Uniform reversal is a climbing elastic band on which the rows of anions along c are held in step, as is the ions' net shift along a and b. The atoms are otherwise free. A barrier is its top over the starting state. That top wasn't tested for a second unstable direction, so a lower way may lie beside it. The polarisation is half the charge that a reversal moves along c, by Berry phases. Those phases, and the images' and the reversed state's energies, are at (¼, ¼, ¼). The steepest slope is the field along c at which the band's own path would run downhill throughout. Nothing is relaxed in a field, so it only estimates the intrinsic coercive field. Real films switch by nuclei and moving walls, at lower fields. The free path holds no atoms, and its barrier depends on the cell's size. It was searched with PET-MAD, on which its way between the saddles rests. The other methods have only the saddle that is highest in the main one.", "known_errors": ["The checks against measurements give mean differences, for r²SCAN+rVV10 unless another method is named. Our marks were set beforehand. A value's is in brackets, and changes between compositions or stresses have to be within 50% of their size, with 80% going the right way.", "The polarisation by the tetragonal route, against spontaneous ones inferred from Y-doped HfO2 films: 12% off on 3 values (mark 20%). This met our marks.", "That polarisation, against √3 times the remanent one of (111) HfO2 films with Ce, Y or Zr: 2.1 times as large on 5 values (mark 20%); the changes are 46% off; 2 of 2 go the right way. This missed our marks. A remanent value counts only the part of a film that is polar and switches.", "The steepest slope of a uniform reversal's energy against its polarisation, on the route where it's least, against the coercive fields along c of (111) HfO2 films with Ce, Y or Zr: 7.7 times as large on 5 values (mark 50%). This missed our marks. Films switch by nuclei and moving walls.", "Barriers have no measured values. Other dopants weren't checked, nor the effects of vacancies or strain.", "VASP's r²SCAN+rVV10 differs by 4% on 22 barriers (of 74 meV per formula unit on average).", "In undoped crystals, on 24 barriers (of 106 meV per formula unit on average), the differences from the RPA are 5% for r²SCAN+rVV10, 7% for r²SCAN, 5% for PBEsol, 9% for LDA and 12% for HSE06.", "The free path is searched twice, the second time harder, and the lower sound one is kept. ", "Our DFT code warns that the Berry phases' mesh is coarse, but 2×2×4 k-points changed 15 polarisations by 0.3% at most.", "Another quasi-random arrangement of the dopants changed 48 uniform barriers by 11% on average, and 37 meV per formula unit at most."], "doubts": ["Some of these results are doubtful; see the notes after them."], "starting_state": {"r²SCAN+rVV10": {"a_b_c_A": [5.341, 5.131, 5.152], "angles_deg": [92.2, 92.3, 92.0], "volume_per_cation_site_A3": 35.22, "by_element": {"Sr": {"coordination": 6.3, "bond_A": 2.462, "bader_charge_e": 1.6}, "Zr": {"coordination": 6.3, "bond_A": 2.148, "bader_charge_e": 2.69}, "O": {"coordination": 3.2, "bond_A": 2.152, "bader_charge_e": -1.35}}, "mean_anion_shifts_from_fluorite_A": {"tetragonal_along_a": 0.363, "polar_along_c": 0.228, "antipolar_along_c": 0.226}, "mean_stress_in_the_plane_GPa": 7.5}, "gap_eV": {"r²SCAN+rVV10": 4.02, "HSE06": 5.13}}, "uniform_reversal": {"by the tetragonal structure": {"motion": "The threefold oxygens go back through their fluorite sites, and the same layers end polar.", "no_band_to_a_reversed_state": "In r²SCAN+rVV10 the reversed state relaxed to a structure nearer to the tetragonal phase. It ended 0.22 Å rms from the pure tetragonal phase, with 0 atoms over 0.7 Å from its sites, and 17% of the way to the polar phase.", "r²SCAN+rVV10": {"tetragonal_minimum": "a distorted one, in which only 18% of the Hf and Zr that could have eight bonds keep them", "anions'_mean_travel_against_the_cations_A": 0.289, "effective_charge_of_an_anion_over_that_travel_e": -1.98, "images": {"charge_switched_uC_per_cm2": [0.0, 8.7, 18.9, 26.2, 34.7, 43.7, 51.2], "energy_meV_per_formula_unit": [0.0, 5.4, 9.7, 8.0, 1.4, -6.9, -10.9], "largest_force_left_eV_per_A": 0.06}}, "top": {"r²SCAN+rVV10": {"a_b_c_A": [5.291, 5.144, 5.15], "angles_deg": [92.1, 92.9, 92.5], "volume_per_cation_site_A3": 34.94, "by_element": {"Sr": {"coordination": 7.1, "bond_A": 2.502, "bader_charge_e": 1.6}, "Zr": {"coordination": 6.2, "bond_A": 2.139, "bader_charge_e": 2.69}, "O": {"coordination": 3.1, "bond_A": 2.143, "bader_charge_e": -1.35}}, "mean_anion_shifts_from_fluorite_A": {"tetragonal_along_a": 0.326, "polar_along_c": 0.116, "antipolar_along_c": 0.109}, "mean_stress_in_the_plane_GPa": 5.3}, "gap_eV": {"r²SCAN+rVV10": 4.28, "HSE06": 5.42}}}, "with the layers changing roles": {"motion": "The spacer layers turn polar as the polar ones turn into spacers. Halfway is the Pbcn structure, or the tetragonal one where the antipolar shift vanishes.", "barrier_meV_per_formula_unit": {"r²SCAN": 14.6, "HSE06": 14.5}, "polarisation_uC_per_cm2": {"r²SCAN+rVV10": 38.9, "r²SCAN": 35.9, "PBEsol": 39.8, "LDA": 41.9}, "steepest_slope_as_a_field_there_and_back_MV_per_cm": {"r²SCAN": [6.3, 3.8], "PBEsol": [5.8, 4.5], "LDA": [6.6, 3.6]}, "reversed_state's_energy_meV_per_formula_unit": {"r²SCAN+rVV10": 8.8, "r²SCAN": 8.1, "PBEsol": 8.4, "LDA": 9.7}, "no_field": "In r²SCAN+rVV10 the band takes another way, or is too irregular for one.", "antipolar_shift_near_halfway_A": {"r²SCAN+rVV10": 0.07, "r²SCAN": 0.03, "PBEsol": 0.01, "LDA": 0.01}, "r²SCAN+rVV10": {"polarisation_normal_to_the_film_uC_per_cm2": 21.8, "anions'_mean_travel_against_the_cations_A": 0.442, "effective_charge_of_an_anion_over_that_travel_e": -1.97, "images": {"charge_switched_uC_per_cm2": [0.0, 7.5, 15.1, 11.3, 8.0, 12.8, 21.6, 32.5, 46.5, 60.6, 69.8, 77.8], "energy_meV_per_formula_unit": [0.0, 2.9, 8.3, 5.1, 3.1, 5.9, 7.0, 7.2, 2.6, 9.6, 17.0, 13.1, 8.8], "largest_force_left_eV_per_A": 0.07}}, "top": {"r²SCAN+rVV10": {"a_b_c_A": [5.315, 5.148, 5.133], "angles_deg": [92.2, 92.8, 92.2], "volume_per_cation_site_A3": 35.02, "by_element": {"Sr": {"coordination": 6.7, "bond_A": 2.446, "bader_charge_e": 1.6}, "Zr": {"coordination": 6.1, "bond_A": 2.137, "bader_charge_e": 2.69}, "O": {"coordination": 3.1, "bond_A": 2.142, "bader_charge_e": -1.35}}, "mean_anion_shifts_from_fluorite_A": {"tetragonal_along_a": 0.332, "polar_along_c": -0.112, "antipolar_along_c": 0.135}, "mean_stress_in_the_plane_GPa": 4.8}, "gap_eV": {"r²SCAN+rVV10": 4.16, "HSE06": 5.27}}}, "across the cation planes": {"motion": "The threefold oxygens go on through a plane of cations, by the Pbcm structure. That moves charge the opposite way to the other two routes.", "barrier_meV_per_formula_unit": {"r²SCAN+rVV10": 149.6, "LDA": 153.1, "HSE06": 175.8}, "polarisation_uC_per_cm2": {"r²SCAN+rVV10": 75.0, "LDA": 79.8}, "steepest_slope_as_a_field_there_and_back_MV_per_cm": {"r²SCAN+rVV10": [15.1, 14.5], "LDA": [16.5, 16.1]}, "reversed_state's_energy_meV_per_formula_unit": {"r²SCAN+rVV10": -1.9, "LDA": -2.7}, "r²SCAN+rVV10": {"polarisation_normal_to_the_film_uC_per_cm2": 42.1, "anions'_mean_travel_against_the_cations_A": 0.832, "effective_charge_of_an_anion_over_that_travel_e": -2.01, "images": {"charge_switched_uC_per_cm2": [0.0, 9.4, 21.5, 35.9, 52.5, 71.1, 92.8, 112.2, 128.0, 140.5, 150.1], "energy_meV_per_formula_unit": [0.0, 8.1, 42.6, 90.1, 132.9, 149.0, 128.7, 81.4, 31.6, 3.6, -1.9], "largest_force_left_eV_per_A": 0.05}}, "top": {"r²SCAN+rVV10": {"a_b_c_A": [5.376, 5.071, 5.123], "angles_deg": [93.2, 92.2, 92.3], "volume_per_cation_site_A3": 34.8, "by_element": {"Sr": {"coordination": 6.8, "bond_A": 2.489, "bader_charge_e": 1.59}, "Zr": {"coordination": 6.0, "bond_A": 2.14, "bader_charge_e": 2.67}, "O": {"coordination": 3.0, "bond_A": 2.133, "bader_charge_e": -1.34}}, "mean_anion_shifts_from_fluorite_A": {"tetragonal_along_a": 0.343, "polar_along_c": 0.618, "antipolar_along_c": 0.616}, "mean_stress_in_the_plane_GPa": 9.2}, "gap_eV": {"r²SCAN+rVV10": 3.82, "HSE06": 4.89}}}}, "easiest_uniform_route": {"r²SCAN+rVV10": "with the layers changing roles", "HSE06": "with the layers changing roles"}, "lowest_free_path_found": {"search": "PET-MAD relaxed 8 paths, towards 2 reversed states. The one that was kept, by its r²SCAN+rVV10 top, began as the route with the layers changing roles, taken as a moving front. It has 3 high summits in PET-MAD, of which r²SCAN+rVV10 refined 1.", "barrier_meV_per_formula_unit": {"r²SCAN+rVV10": 11.6, "r²SCAN": 9.8, "PBEsol": 10.5, "LDA": 11.6, "HSE06": 8.5}, "r²SCAN+rVV10": {"barrier_eV_per_cell": 0.37, "barrier_over_the_lowest_uniform_one": 0.68, "rows_of_oxygen_at_the_top": {"under a fifth of the way": 0, "on their way": 7, "over four fifths of the way": 9}}, "top": {"r²SCAN+rVV10": {"a_b_c_A": [5.324, 5.142, 5.132], "angles_deg": [92.3, 92.7, 92.1], "volume_per_cation_site_A3": 35.03, "by_element": {"Sr": {"coordination": 6.6, "bond_A": 2.457, "bader_charge_e": 1.6}, "Zr": {"coordination": 6.2, "bond_A": 2.138, "bader_charge_e": 2.69}, "O": {"coordination": 3.2, "bond_A": 2.143, "bader_charge_e": -1.35}}, "mean_anion_shifts_from_fluorite_A": {"tetragonal_along_a": 0.345, "polar_along_c": -0.148, "antipolar_along_c": 0.164}, "mean_stress_in_the_plane_GPa": 4.7}, "gap_eV": {"r²SCAN+rVV10": 4.14, "HSE06": 5.26}}}, "changes": {"from": "ZrO2 with Sr on 3.12% of the cation sites and compensating vacancies on 1.56% of the O sites, as a (111) film at 0% biaxial strain", "the barrier to uniform reversal with the layers changing roles, in meV per formula unit": {"r²SCAN+rVV10": -28.8, "r²SCAN": -29.0, "HSE06": -28.1, "methods_agree_on_the_sign": "yes"}, "the barrier to uniform reversal across the cation planes, in meV per formula unit": {"r²SCAN+rVV10": 20.1, "LDA": 20.6, "HSE06": 17.2, "methods_agree_on_the_sign": "yes among these, but there is no value in r²SCAN and PBEsol"}, "the barrier on the lowest free path found, in meV per formula unit": {"r²SCAN+rVV10": -20.2, "r²SCAN": -20.8, "PBEsol": -19.3, "HSE06": -20.3, "methods_agree_on_the_sign": "yes among these, but there is no value in LDA", "note": "The other case's record lists a doubt on this. The two paths lead to different reversed states, by different routes, which the methods can rank differently."}, "the polarisation that reverses across the cation planes, in μC/cm²": {"r²SCAN+rVV10": 10.5, "LDA": 15.2, "methods_agree_on_the_sign": "yes among these, but there is no value in r²SCAN and PBEsol"}}, "r²SCAN+rVV10_structure_at_the_top_with_the_layers_changing_roles": {"cell_A": [[10.627, -0.147, -0.257], [-0.253, 10.289, -0.257], [-0.253, -0.147, 10.262]], "fractional_positions": {"Sr": "0.9991 0.9920 0.0094", "Zr": "0.0182 0.0119 0.5135; 0.9873 0.2588 0.2724; 0.9916 0.2582 0.7779; 0.0099 0.4983 0.0310; 0.0180 0.4964 0.5194; 0.9900 0.7604 0.2770; 0.0120 0.7328 0.7517; 0.2407 0.9898 0.2638; 0.2382 0.9923 0.7702; 0.2590 0.2397 0.0122; 0.2624 0.2532 0.5158; 0.2449 0.4894 0.2683; 0.2395 0.4903 0.7810; 0.2562 0.7504 0.0227; 0.2533 0.7557 0.5158; 0.5150 0.9995 0.0255; 0.5029 0.0063 0.5196; 0.4906 0.2548 0.2779; 0.4950 0.2621 0.7798; 0.5092 0.4970 0.0303; 0.5062 0.5037 0.5311; 0.4917 0.7542 0.2809; 0.4950 0.7565 0.7768; 0.7405 0.9875 0.2737; 0.7321 0.0013 0.7615; 0.7585 0.2456 0.0205; 0.7601 0.2502 0.5164; 0.7397 0.4889 0.2792; 0.7450 0.4968 0.7752; 0.7458 0.7373 0.0260; 0.7555 0.7492 0.5236", "O": "0.1764 0.1092 0.1215; 0.0896 0.1185 0.3660; 0.1809 0.1050 0.6092; 0.1034 0.1195 0.8516; 0.0966 0.3692 0.1519; 0.1483 0.3761 0.4004; 0.1002 0.3679 0.6471; 0.1460 0.3660 0.9017; 0.1747 0.5996 0.1184; 0.0875 0.6207 0.3813; 0.1585 0.6234 0.6390; 0.0858 0.5995 0.8742; 0.1141 0.8463 0.1514; 0.1450 0.8772 0.3970; 0.0963 0.8699 0.6360; 0.1464 0.8540 0.8832; 0.4233 0.1408 0.1185; 0.3421 0.1374 0.3726; 0.4251 0.1546 0.6174; 0.3479 0.1371 0.8688; 0.3505 0.3763 0.1489; 0.3959 0.3836 0.3992; 0.3500 0.3902 0.6488; 0.3941 0.3839 0.8985; 0.4168 0.6376 0.1266; 0.3350 0.6408 0.3738; 0.4131 0.6473 0.6222; 0.3394 0.6402 0.8736; 0.3574 0.8845 0.1447; 0.3923 0.8808 0.3959; 0.3481 0.8894 0.6429; 0.4015 0.8827 0.8947; 0.6721 0.1024 0.1238; 0.5876 0.1079 0.3695; 0.6663 0.1149 0.6186; 0.5947 0.1211 0.8775; 0.5980 0.3636 0.1498; 0.6444 0.3655 0.4019; 0.5992 0.3795 0.6548; 0.6478 0.3775 0.9012; 0.6648 0.6036 0.1335; 0.5854 0.6120 0.3831; 0.6636 0.6195 0.6355; 0.5920 0.6224 0.8892; 0.5985 0.8609 0.1470; 0.6455 0.8667 0.4001; 0.5925 0.8767 0.6471; 0.6640 0.8765 0.9001; 0.9070 0.1585 0.1247; 0.8398 0.1381 0.3753; 0.9193 0.1381 0.6218; 0.8445 0.1328 0.8723; 0.8466 0.3914 0.1483; 0.8921 0.3850 0.3996; 0.8476 0.3776 0.6533; 0.8932 0.3855 0.8987; 0.9173 0.6406 0.1235; 0.8321 0.6450 0.3726; 0.9089 0.6263 0.6145; 0.8446 0.6637 0.8715; 0.8458 0.8741 0.1476; 0.8930 0.8858 0.4028; 0.8497 0.8670 0.6801"}}, "notes_on_the_results": {"doubts": ["In r²SCAN, the reversed state of the route across the cation planes distorted past our own limits for counting it as that phase, or changed its variant. It ended 0.34 Å rms from the pure polar phase, with 7 atoms over 0.7 Å from its sites, and 45% of the way to the monoclinic phase.", "In PBEsol, the reversed state of the route across the cation planes distorted past our own limits for counting it as that phase, or changed its variant. It ended 0.36 Å rms from the pure polar phase, with 7 atoms over 0.7 Å from its sites, and 46% of the way to the monoclinic phase."]}, "run_times": ["tighter r²SCAN+rVV10 relaxations of the phases in our DFT code, 6 runs (95 atoms): 54 to 181 s each on 8 vCPUs (AMD EPYC, Intel Xeon).", "one route's r²SCAN+rVV10 relaxations and elastic bands in our DFT code, with starts and steps from PET-MAD, 3 runs (95 atoms): 686 to 2,203 s each on 8 vCPUs (AMD EPYC, Intel Xeon).", "a search for paths with PET-MAD, and its r²SCAN+rVV10 saddles in our DFT code, 2 runs (95 atoms): 759 to 1,495 s each on 16 vCPUs (Intel Xeon).", "r²SCAN+rVV10 single points in our DFT code, with a search for lower electronic states and Bader charges (95 atoms): 2,027 s on 8 vCPUs (Intel Xeon).", "the phases, bands and saddle relaxed again in r²SCAN, in our DFT code, with steps from PET-MAD (95 atoms): 1,998 s on 8 vCPUs (Intel Xeon).", "tighter r²SCAN relaxations of the phases in our DFT code (95 atoms): 411 s on 8 vCPUs (Intel Xeon).", "r²SCAN single points in our DFT code, with a search for lower electronic states (95 atoms): 1,205 s on 8 vCPUs (Intel Xeon).", "the phases, bands and saddle relaxed again in PBEsol, in our DFT code, with steps from PET-MAD (95 atoms): 1,382 s on 8 vCPUs (Intel Xeon).", "tighter PBEsol relaxations of the phases in our DFT code (95 atoms): 358 s on 8 vCPUs (Intel Xeon).", "PBEsol single points in our DFT code, with a search for lower electronic states (95 atoms): 557 s on 8 vCPUs (Intel Xeon).", "the phases, bands and saddle relaxed again in LDA, in our DFT code, with steps from PET-MAD (95 atoms): 2,083 s on 8 vCPUs (Intel Xeon).", "tighter LDA relaxations of the phases in our DFT code (95 atoms): 373 s on 8 vCPUs (Intel Xeon).", "LDA single points in our DFT code, with a search for lower electronic states (95 atoms): 194 s on 8 vCPUs (Intel Xeon).", "HSE06 single points in our DFT code, with a search for lower electronic states (95 atoms): 2,496 s on 16 vCPUs (Intel Xeon).", "r²SCAN+rVV10 single points in our DFT code, with a search for lower electronic states and Berry phases (95 atoms): 4,935 s on 8 vCPUs (Intel Xeon).", "r²SCAN single points in our DFT code, with a search for lower electronic states and Berry phases (95 atoms): 1,401 s on 8 vCPUs (Intel Xeon).", "PBEsol single points in our DFT code, with a search for lower electronic states and Berry phases (95 atoms): 216 s on 8 vCPUs (AMD EPYC).", "LDA single points in our DFT code, with a search for lower electronic states and Berry phases (95 atoms): 245 s on 8 vCPUs (AMD EPYC).", "HSE06 single points in our DFT code, with a search for lower electronic states (95 atoms): 12 s on one H100."]}